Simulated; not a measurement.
{"formula": "MnTiO3", "space_group": "R-3", "property": "relaxed structure and ground state", "method": {"name": "r²SCAN+rVV10", "program": "dft", "in_general": "The crystal is relaxed with density functional theory in a plane-wave PAW code, using r²SCAN+rVV10, with spin. That is r²SCAN, a meta-GGA functional, with the nonlocal rVV10 term for dispersion forces. DFT starts from a learned potential's guess (PET-MAD or PET-OMat) where that lies near the starting structure, and from the starting structure too where the guess goes far. A few collinear magnetic orders are tried wherever a moment survives, and the relaxation keeps the starting symmetry unless such an order lowers it. All this is at 0 K, for perfectly ordered crystals, without zero-point energy, spin–orbit coupling or a Hubbard U."}, "values": {"volume_Å3_per_atom": 10.65, "density_g_per_cm3": 4.7, "formation_energy_eV_per_atom": -2.877, "cohesive_energy_eV_per_atom": 6.26, "band_gap_eV": 1.86, "least_direct_gap_eV": 1.94, "magnetic_order": "antiferromagnetic", "net_spin_moment_μB_per_formula_unit": 0.0, "largest_atomic_spin_moment_μB": 4.03}, "structure": {"cell": {"a": 5.106, "c": 14.146}, "sites": [["Mn", "6c", 0, 0, 0.1419], ["Ti", "6c", 0, 0, 0.3532], ["O", "18f", 0.0155, 0.3745, 0.9218]], "relaxed_in": "r²SCAN+rVV10", "starting_structure": "a measured one from the Crystallography Open Database", "before_relaxation": {"space_group": "R-3", "cell": {"a": 5.139, "c": 14.286}, "sites": [["Mn", "6c", 0, 0, 0.1398], ["Ti", "6c", 0, 0, 0.3522], ["O", "18f", 0.0133, 0.3759, 0.9241]]}}, "measured": ["Measured at an unlisted temperature: a = 5.139 Å and c = 14.286 Å (Liferovich and Mitchell, Physics and Chemistry of Minerals, 2005; COD 9007384). The relaxed volume is 2.2% smaller. In the measured cell, the relaxed fractional coordinates put every atom within 0.04 Å of its measured place."], "notes_on_the_results": {"notes": ["Relaxed MnTiO₃: space group R-3, 10 atoms in the primitive cell, 10.65 Å³ per atom, 4.70 g/cm³", "Neighbours: Mn has 6 O (3 at 2.08 and 3 at 2.24 Å) [MnO₆ octahedron, angles 74 to 103°]. Ti has 6 O (3 at 1.88 and 3 at 2.09 Å) [TiO₆ octahedron, uneven bonds, angles 81 to 102°]. O has 2 Ti at 1.88 and 2.09 Å and 2 Mn at 2.08 and 2.24 Å. The shortest Mn–Ti distance is 2.99 Å, Ti–Ti 3.00 Å and Mn–Mn 3.03 Å.", "Formation energy: −2.877 eV per atom, from antiferromagnetic δ-Mn (space group Im-3m, lower in r²SCAN+rVV10 than its usual form), ω-Ti (space group P6/mmm, lower in r²SCAN+rVV10 than its usual form) and O₂ molecules.", "Cohesive energy: 6.26 eV per atom, from free atoms. The elements' own are Mn 3.46, Ti 4.92, O 2.85. The calculated values leave out spin–orbit coupling.", "Magnetism: antiferromagnetic, with no net moment. Spins are opposed in all of the Mn–Mn pairs at 3.03 Å and in all at 4.01 Å. The spins form alternating (012) layers, 1.6 to 2.1 Å apart. The moments within atomic spheres, whose radii are about 0.4 of each atom's shortest bond and so grow with it, are Mn ±4.03 μB.", "This is the lowest state found from eight collinear starts. On the structure relaxed from parallel spins, rougher runs with fewer k-points give the states these energies in meV per Mn, by the share of Mn–Mn pairs that are opposed: this order (all at 3.05 Å and all at 3.95 Å), −46; all at 3.05 Å and none at 3.95 Å, −44; 2/3 at 3.05 Å and none at 3.95 Å, −36; 2/3 at 3.05 Å and all at 3.95 Å, −32; parallel, 0. With each relaxed and with the full k-points, this state lies 48 meV per Mn below parallel spins. The list leaves out further states, from −22 up.", "Band gap (r²SCAN+rVV10): 1.86 eV, indirect, from a point near k = (0.42, −0.04, 0.77) to a point near k = (0.09, 0.4, 0.71). The least direct gap is 1.94 eV, at a point near k = (0.11, 0.39, 0.22). Here k is in the reciprocal axes of the conventional cell."]}, "run_times": {"this_calculation": ["r²SCAN+rVV10 single point, 5 runs (spin-polarised): from 8 s to 17 s (both of those: 10 atoms, 4×4×4 k-mesh, light settings) on 4 vCPUs, summing to 61 s.", "r²SCAN+rVV10 single point, 6 runs (spin-polarised): from 7 s (20 atoms, 32 k-points, light settings) to 17 s (10 atoms, 432 k-points) on 16 vCPUs, summing to 67 s.", "r²SCAN+rVV10 relaxation, 2 runs (10 atoms, 98 k-points, spin-polarised, 8 steps): 25 to 37 s each on 16 vCPUs (AMD EPYC).", "r²SCAN+rVV10 single point with band energies, 3 runs (10 atoms, 432 k-points, spin-polarised): from 13 s (bands at 30 k-points) to 17 s (bands at 92 k-points) on 16 vCPUs (AMD EPYC), summing to 44 s.", "Together these used 50 vCPU-minutes."]}}